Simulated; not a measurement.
{"formula": "Fr2ZrTe3O12", "space_group": "R-3m", "property": "spin–orbit splittings at the band edges", "method": {"name": "r²SCAN with spin–orbit coupling", "program": "dft", "known_error": "In our tests on 11 semiconductors with no atom heavier than tellurium, r²SCAN's split-off energies were typically 5% under the measured ones (in Carrier and Wei, arXiv:cond-mat/0403409), while its gaps are usually too narrow, and its spin splittings have had only one test against measurement (Sakano et al., arXiv:1205.3005)."}, "notes": ["The bands, and so the gap, were made self-consistent with spin–orbit coupling, with no atom moved.", "The crystal has an inversion, which with time reversal keeps every level twofold, so no band's spins are split.", "Coordinates of k are in the reciprocal axes of the conventional cell.", "The remaining notes are on the crystal's structure and ground state.", "Nearly all the compounds of Fr from which the hull is built are copies of like elements' compounds, so a missing competing phase is likelier than usual.", "The gap in r²SCAN is typically 20 to 30% too narrow, by our tests."], "structure": {"cell": {"a": 7.274, "c": 18.352}, "sites": [["Fr", "6c", 0, 0, 0.3739], ["Zr", "3a", 0, 0, 0], ["Te", "9d", 0.5, 0, 0.5], ["O", "18h", 0.13, 0.87, 0.1878], ["O", "18h", 0.1327, 0.8673, 0.9327]], "relaxed_in": "r²SCAN", "starting_structure": "a guess, made by putting other elements into another crystal's structure, with its cell estimated from like compounds, by learned potentials and a fit to DFT's volumes"}, "values": {"r²SCAN_gap_without_the_coupling_eV": 2.43, "r²SCAN_gap_with_the_coupling_eV": 2.44, "valence_top_at": "near k = (0.17, 0.01, 1.44)", "conduction_bottom_at": "Γ", "valence_spin_splitting_meV": 0, "valence_spin_splitting_coefficient_α_eV_Å": 0, "conduction_spin_splitting_meV": 0, "conduction_spin_splitting_coefficient_α_eV_Å": 0}, "ground_state": {"method": "r²SCAN", "program": "dft", "energy_above_hull_meV_per_atom": 0, "magnetic_order": "none"}, "notes_on_the_results": {"notes": ["Without the coupling, neither edge is a threefold level that lies clear of the other bands, so no split-off energy is given."]}, "run_times": {"this_property": ["r²SCAN+SOC single point with band energies (18 atoms, 50 k-points, with a search for the band edges over many further k-points): 3.3 min on 16 vCPUs (AMD EPYC)."]}}